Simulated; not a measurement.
{"formula": "MnTi2Se4", "space_group": "C2/m", "property": "magnetic ground state among collinear orders", "method": {"name": "r²SCAN", "program": "dft", "known_error": "On metals of V to Ni other than oxides and halides in our tests, it told rightly whether a magnet has a net moment or is an antiferromagnet in 82 of 96, made strong magnets' net moments 14% too large on average, and gave moments to 13 of 22 that have no magnetic order. Its competing phases and elements may have used any of our builds. Put on one zero, their energies agreed within 0.13 meV per atom in nine of ten, but about one magnetic run in fifty ended in another state."}, "notes": ["The moments are spins alone, and a site's is that within a sphere whose radius is about 0.4 of its atom's shortest bond.", "A label such as Se1 counts that element's sites, in the structure's order.", "In our tests r²SCAN made most magnetic metals' net moments too large, a few by over half. A weak moment can be several times too large, and even a large one may not be real.", "Without a U, r²SCAN can turn an insulating sulfide or selenide with moments into a metal, as r²SCAN did GaV₄S₈ in our tests, though most such metals had no gap in HSE06 either."], "caution": "Some of these results are doubtful; see the notes after them.", "values": {"magnetic_order": "ferrimagnetic", "kind_of_order_is_decided_in_this_method": false, "net_moment_μB_per_formula_unit": 3.0, "magnetisation_T": 0.24, "site_moments_μB": {"Mn": 4.24, "Ti": -0.65, "Se1": 0.04, "Se2": 0.06}, "spin_polarisation_at_fermi_level_percent": -98, "whole_band_gap_of_the_insulating_spin_eV": 0.31, "list_of_orders": [{"order": "parallel spins on Mn with Ti opposed", "energy_meV_per_magnetic_atom": 0}, {"order": "spins opposed in none of the Mn–Mn pairs at 3.65 Å, all at 6.39 Å and all at 7.14 Å", "energy_meV_per_magnetic_atom": 2.8}, {"order": "spins opposed in half of the Mn–Mn pairs at 3.65 Å, none at 6.39 Å and 1/4 at 7.14 Å", "energy_meV_per_magnetic_atom": 19.9}, {"order": "spins opposed in half of the Mn–Mn pairs at 3.65 Å, half at 6.39 Å and 3/4 at 7.14 Å", "energy_meV_per_magnetic_atom": 24}, {"order": "spins opposed in all of the Mn–Mn pairs at 3.65 Å, none at 6.39 Å and half at 7.14 Å (0.5 μB on Ti)", "energy_meV_per_magnetic_atom": 42}]}, "structure": {"cell": {"a": 13.803, "b": 3.646, "c": 6.387, "beta": 116.66}, "sites": [["Mn", "2a", 0, 0, 0], ["Ti", "4i", 0.2537, 0, 0.2874], ["Se", "4i", 0.1184, 0, 0.4576], ["Se", "4i", 0.3633, 0, 0.0259]], "relaxed_in": "r²SCAN", "starting_structure": "a calculated one from the Alexandria database"}, "ground_state": {"method": "r²SCAN", "program": "dft", "energy_above_hull_meV_per_atom": 0}, "notes_on_the_results": {"notes": ["By their coarse meshes of k-points, the list's energies can be several meV off.", "The polarisation is averaged over about 0.1 eV, and is negative since it favours the minority spin.", "The magnetic order is undecided, since the lowest states are too close to rank with confidence. One of them has opposed spins and no net moment, and the values are for another. Spins are opposed in all of the Mn–Ti pairs at 3.14 Å and in none of the Ti–Ti pairs at 3.31 Å.", "This is the lowest state found from ten collinear starts. The list's distances and energies, per Mn or Ti atom, are from rougher runs with fewer k-points, on the structure relaxed from parallel spins. With the two compared states relaxed and with the full k-points, the best other state whose large spins aren't parallel lies 2.9 meV per Mn or Ti atom higher. The list leaves out further states, from +31 up.", "It is a half-metal, with its gap in the majority spin."]}}